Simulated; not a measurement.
{"formula": "RbKOsCl6", "space_group": "P312", "property": "band gap", "method": {"name": "HSE06, without phonons or spin–orbit coupling", "program": "dft", "known_error": "In our one test on a magnet of a 4d or 5d metal HSE06's gap was about 2 eV wider than the measured one, and in 44 magnetic insulators of 3d metals it missed by 0.7 eV on average."}, "notes": ["Whether the gap is direct is judged in the zone of the magnetic cell, which is twice as large as the crystal's primitive cell and folds its bands.", "Spin–orbit coupling, which is left out, may change this gap.", "The remaining notes are on the crystal's structure and ground state.", "The magnetic orders were compared without spin–orbit coupling, which is strong on Os, and can change which is lowest.", "r²SCAN+rVV10 can choose the wrong magnetic order, or give one to a crystal that really has none."], "caution": "The crystal's structure or ground state is in some doubt; see the notes after the results.", "structure": {"cell": {"a": 7.312, "c": 6.215}, "sites": [["Rb", "1a", 0, 0, 0], ["K", "1d", "1/3", "2/3", 0.5], ["Os", "1f", "2/3", "1/3", 0.5], ["Cl", "6l", 0.407, 0.0726, 0.7197]], "relaxed_in": "r²SCAN+rVV10", "starting_structure": "a calculated one from the Alexandria database"}, "values": {"band_gap_eV": 1.67, "gap_type": "indirect, but nearly direct", "least_direct_gap_eV": 1.69, "band_gap_with_spin_orbit_eV": null}, "ground_state": {"method": "r²SCAN+rVV10", "program": "dft", "energy_above_hull_meV_per_atom": 114, "band_gap_eV": 0.49, "band_gap_with_spin_orbit_eV": 0.51, "magnetic_order": "antiferromagnetic"}, "notes_on_the_results": {"notes": ["HSE06 with spin–orbit coupling isn't set up here for magnets. The change that the coupling makes in r²SCAN+rVV10 would leave a gap of 1.69 eV, but what it does to this partly filled shell there needn't hold in HSE06.", "The remaining notes are on the crystal's structure and ground state.", "In its magnetic order, a distortion strains the crystal by up to 1.4% and shifts atoms by up to 0.10 Å, which is averaged out in the structure that is given.", "By the formula's charges, its Os has four 5d electrons, and in an octahedron spin–orbit coupling usually leaves such an ion with no moment (J = 0). So the real crystal may well have no moments on Os, and no order of them. In our tests K₂OsBr₆ and Ba₂YIrO₆ kept their moments even with the coupling, though both are really non-magnetic (Warzanowski et al., doi:10.1103/PhysRevB.108.125120, 2023; and Hammerath et al., arXiv:1707.06027, 2017)."]}, "run_times": {"this_property": ["HSE06 single point with band energies (18 atoms, 18 k-points, bands at 5 k-points, spin-polarised): 81 s on 32 vCPUs (Intel Xeon)."]}}